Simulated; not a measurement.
{"material": "amorphous SiO₂/largely crystalline HfO₂ with an oxide layer of 75% P and 25% In", "family": "dipole layers between amorphous silica and largely crystalline hafnia", "design": {"dopant": "P", "codopant": "In", "share": 25}, "added_cations_1e14_per_cm2": {"In": 1.81, "P": 5.44}, "method": "Learned potentials made this structure. NEP89 quenched the two films, and PET-MAD relaxed them, and then, with every mass set to 25 u, melted the middle of the stack at 5000 K, held it at 3200 K for 4.5 ps, cooled it to 1400 K in 9 ps and then to 100 K, and relaxed it. r²SCAN at 500 eV (PAW, Γ point, dipole correction) then relaxed it for up to 12 steps, towards 0.12 eV/Å. Atoms tagged 0 stayed where the potentials put them, and those tagged 2 moved as one body. The undoped stacks' and crystalline oxides' values were calculated beforehand in the DFT code, with the same PAW files. A threshold shift is the vacuum step of a blank, which is the same stack with a layer of HfO₂, less this stack's. In trials with P alone, no chain of bonds joined the silica to the hafnia in 3 of 16 cells. The shift of such a cell is that of two separate faces with the oxide between them, and not of a bonded gate stack.", "check_against_measurements": "This method missed its check: for six elements, differences between mean shifts were 0.32 V off, where 0.25 was allowed and predicting no change gives 0.44. That supports a large change's direction, and not its size. The other quantities are unchecked. No measured shift was compared for In. No measured shift was compared for P.", "limits": "There is no silicon channel, gate metal or fixed charge, and the layer was put at the interface by hand. The potentials have no explicit long-range electrostatics. PET-MAD's energies favour large dipoles more than r²SCAN's do, so it probably exaggerates differences between layers. The slab's free faces can set its gap. The melt's height is fixed by an assumed volume for each oxide, which the added thickness mostly repeats.", "note": "This is one small glass. Its step scatters from glass to glass by 0.6 to 1.2 V, depending on the layer, so only the mean of many is a prediction. A state's shares are as the DFT code divides it among the atoms, and another division would give other shares.", "zero_of_the_shifts": "The blank only adds HfO₂ to HfO₂, which should shift nothing, yet its vacuum step lies 0.26 ± 0.05 V from that of the stack with no layer, for an unknown cause. So the zero of these shifts is unsure by about that much, and those from the blank were mostly more negative than the measured ones.", "threshold_shift_of_all_cells_V": {"mean": -0.354, "standard_error": 0.098, "cells": 124, "mean_from_the_stack_with_no_layer": -0.081}, "r2SCAN": {"vacuum_step_hafnia_less_silica_eV": -1.074, "slab_gap_eV": 3.963, "highest_filled_state_shares": {"O": 0.95, "Si": 0.0, "Hf": 0.05, "P": 0.0, "In": 0.0}, "lowest_empty_state_shares": {"O": 0.55, "Si": 0.04, "Hf": 0.02, "P": 0.03, "In": 0.35}, "threshold_shift_V": 0.047, "largest_force_left_eV_per_angstrom": 0.114, "dopants": {"In": {"effective_coordination_number": 3.95, "oxygen_bond_angstrom": 2.031, "share_of_its_oxygens_on_Si": 0.38, "share_of_its_oxygens_on_Hf": 0.0}, "P": {"effective_coordination_number": 3.94, "oxygen_bond_angstrom": 1.535, "share_of_its_oxygens_on_Si": 0.13, "share_of_its_oxygens_on_Hf": 0.61}}, "Si_O_Si_bridges": 44, "oxygens_on_one_Si": 8, "O_O_bonds": 0}, "structure_from_the_learned_potentials": {"cell_angstrom": [10.5, 10.5, 30.0], "elements": "O Si O Si O O O O O O Si O Si O O O O Si O Si O O O Si O O Si O O O O Si Si Si O O Si O Si O O O O O O O Si Si Si O Si O Si Si O Si O O O O Si O Si Si O O O O O O Si O O Hf O O O O O O O Hf O O Hf O O Hf Hf Hf Hf O O O O O Hf O O O O O Hf O Hf Hf Hf O Hf O Hf Hf O O O Hf O Hf Hf O O O O Hf O O O O O O Hf O O Hf O O Hf O O Hf Hf O O O O P O O P O O O O O O O O O O P O O P O O P In O In P", "tags": "10001100010110110101101110011001111100011100111000100111100001000000010011211212221112221112221121211221212112211211211221221222211222112112221111111111111111111111111111", "positions_angstrom": [[1.033, 2.891, 10.374], [8.499, 0.38, 6.426], [6.005, 5.307, 8.019], [9.253, 5.872, 6.961], [7.603, 2.094, 12.054], [4.997, 2.057, 11.249], [2.183, 1.842, 8.207], [8.112, 10.235, 7.87], [0.698, 2.908, 6.287], [6.186, 8.949, 9.322], [9.8, 2.844, 7.134], [9.748, 5.899, 10.623], [0.966, 1.722, 9.282], [5.594, 0.103, 7.4], [2.811, 3.548, 12.041], [10.295, 10.057, 13.99], [1.512, 9.627, 7.876], [6.621, 8.187, 10.682], [10.091, 1.973, 8.47], [9.436, 7.266, 9.804], [4.331, 4.095, 9.749], [7.318, 10.379, 5.414], [6.811, 0.906, 9.782], [4.251, 3.519, 11.284], [6.033, 9.154, 11.898], [7.854, 5.862, 6.129], [1.434, 7.113, 6.112], [1.523, 9.496, 12.117], [2.659, 8.641, 9.857], [1.994, 0.681, 5.847], [9.397, 4.352, 7.5], [1.305, 9.323, 10.528], [1.141, 0.085, 13.289], [1.22, 3.063, 11.963], [2.393, 0.02, 14.346], [6.122, 6.693, 11.143], [5.011, 2.874, 6.211], [5.503, 6.865, 5.911], [4.252, 7.87, 5.919], [8.222, 8.047, 10.566], [9.997, 6.628, 13.206], [0.962, 0.332, 10.072], [9.069, 6.907, 8.225], [4.816, 9.271, 5.203], [0.15, 8.307, 10.032], [5.354, 4.364, 12.108], [6.597, 2.11, 10.814], [2.5, 8.381, 8.267], [2.096, 2.129, 6.603], [8.59, 2.023, 6.404], [6.406, 5.563, 12.304], [5.71, 4.23, 5.63], [5.738, 3.947, 8.895], [9.596, 5.456, 12.196], [6.879, 3.481, 9.932], [2.592, 0.223, 15.925], [0.104, 4.162, 12.445], [1.685, 7.072, 7.732], [0.053, 6.23, 5.993], [9.991, 10.393, 6.12], [1.025, 9.971, 6.346], [7.971, 5.115, 12.392], [6.66, 10.376, 8.582], [6.28, 5.552, 6.418], [3.852, 8.416, 7.386], [5.303, 1.534, 5.329], [3.381, 3.003, 6.177], [5.571, 2.79, 7.756], [1.128, 8.597, 5.517], [1.04, 1.644, 12.756], [5.718, 0.02, 5.777], [2.946, 6.941, 5.426], [9.945, 5.548, 19.138], [8.06, 9.412, 19.274], [6.46, 9.238, 22.977], [6.73, 3.028, 19.823], [2.383, 9.45, 16.861], [6.458, 3.992, 22.978], [8.175, 2.75, 17.601], [8.211, 3.666, 24.789], [8.21, 8.917, 24.79], [4.708, 5.106, 23.272], [1.368, 7.591, 20.34], [0.98, 5.3, 21.235], [10.185, 1.35, 20.692], [9.959, 9.24, 22.974], [1.217, 1.223, 24.737], [8.209, 10.355, 23.264], [0.905, 4.177, 19.653], [2.919, 0.97, 20.572], [8.191, 4.318, 19.0], [9.962, 1.265, 22.783], [4.711, 1.223, 24.736], [2.956, 3.993, 22.979], [4.937, 8.537, 14.149], [9.583, 3.115, 19.981], [4.711, 10.354, 23.265], [4.41, 2.394, 20.438], [1.207, 3.664, 24.797], [8.252, 5.47, 17.18], [2.854, 4.841, 18.684], [6.46, 6.516, 22.787], [2.959, 7.77, 24.368], [8.209, 5.356, 21.051], [2.959, 2.517, 24.364], [4.918, 4.038, 19.462], [9.96, 2.519, 24.365], [4.827, 5.241, 21.096], [1.384, 8.802, 18.594], [1.205, 8.917, 24.791], [1.209, 5.104, 23.271], [9.954, 6.878, 20.647], [4.811, 3.101, 17.49], [2.962, 1.27, 22.776], [4.635, 0.087, 21.27], [3.319, 7.882, 20.897], [4.705, 3.664, 24.792], [6.52, 6.599, 20.694], [5.073, 6.878, 15.228], [9.962, 3.989, 22.978], [8.202, 1.227, 24.734], [1.453, 2.517, 20.672], [1.216, 6.476, 24.74], [1.208, 10.356, 23.263], [8.123, 7.961, 20.785], [2.964, 6.52, 22.784], [2.958, 9.244, 22.982], [9.959, 6.515, 22.787], [8.211, 6.475, 24.742], [1.397, 1.273, 16.383], [6.215, 1.239, 20.642], [6.458, 1.266, 22.778], [4.711, 8.913, 24.79], [6.46, 7.767, 24.369], [10.001, 8.682, 19.172], [1.136, 0.035, 21.229], [9.96, 7.772, 24.366], [6.387, 5.398, 19.024], [5.22, 8.033, 20.939], [6.457, 2.518, 24.362], [8.211, 5.105, 23.269], [4.71, 6.473, 24.746], [4.014, 1.069, 16.115], [2.89, 9.526, 19.738], [6.672, 7.117, 16.173], [7.925, 1.436, 16.902], [0.799, 3.09, 17.858], [3.787, 7.09, 18.974], [8.006, 6.944, 16.965], [6.357, 10.393, 19.271], [1.647, 6.9, 17.706], [8.361, 1.523, 15.438], [2.707, 1.524, 18.515], [7.637, 7.696, 18.254], [8.468, 0.204, 17.59], [5.953, 0.21, 13.843], [5.892, 5.984, 13.784], [8.339, 0.376, 20.899], [7.438, 8.631, 13.866], [5.122, 2.115, 16.399], [9.125, 7.654, 16.209], [0.425, 0.679, 18.683], [1.324, 1.68, 17.882], [5.547, 2.822, 15.111], [3.78, 6.108, 16.642], [6.133, 9.274, 13.457], [7.038, 1.939, 13.937], [6.322, 1.182, 16.85], [9.444, 8.254, 14.241], [2.997, 6.243, 17.975]]}, "structure_after_r2SCAN": {"cell_angstrom": [10.5, 10.5, 30.0], "elements": "O Si O Si O O O O O O Si O Si O O O O Si O Si O O O Si O O Si O O O O Si Si Si O O Si O Si O O O O O O O Si Si Si O Si O Si Si O Si O O O O Si O Si Si O O O O O O Si O O Hf O O O O O O O Hf O O Hf O O Hf Hf Hf Hf O O O O O Hf O O O O O Hf O Hf Hf Hf O Hf O Hf Hf O O O Hf O Hf Hf O O O O Hf O O O O O O Hf O O Hf O O Hf O O Hf Hf O O O O P O O P O O O O O O O O O O P O O P O O P In O In P", "tags": "10001100010110110101101110011001111100011100111000100111100001000000010011211212221112221112221121211221212112211211211221221222211222112112221111111111111111111111111111", "positions_angstrom": [[1.11, 2.936, 10.348], [8.499, 0.38, 6.426], [6.005, 5.307, 8.019], [9.253, 5.872, 6.961], [7.877, 2.126, 11.883], [5.179, 2.178, 11.365], [2.183, 1.842, 8.207], [8.112, 10.235, 7.87], [0.698, 2.908, 6.287], [6.224, 8.946, 9.306], [9.8, 2.844, 7.134], [9.81, 5.915, 10.566], [0.974, 1.743, 9.288], [5.594, 0.103, 7.4], [2.915, 3.631, 12.04], [10.704, 10.177, 14.103], [1.512, 9.627, 7.876], [6.736, 8.272, 10.68], [10.091, 1.973, 8.47], [9.514, 7.3, 9.782], [4.384, 4.116, 9.798], [7.318, 10.379, 5.414], [6.793, 0.929, 9.758], [4.382, 3.61, 11.357], [6.239, 9.345, 11.84], [7.854, 5.862, 6.129], [1.434, 7.113, 6.112], [1.742, 9.601, 12.114], [2.719, 8.673, 9.841], [1.994, 0.681, 5.847], [9.397, 4.352, 7.5], [1.396, 9.369, 10.548], [1.465, 0.234, 13.292], [1.339, 3.146, 11.926], [2.805, 0.357, 14.242], [6.244, 6.806, 11.192], [5.011, 2.874, 6.211], [5.503, 6.865, 5.911], [4.252, 7.87, 5.919], [8.328, 8.124, 10.529], [10.113, 6.71, 13.107], [0.97, 0.352, 10.078], [9.069, 6.907, 8.225], [4.816, 9.271, 5.203], [0.247, 8.315, 10.086], [5.421, 4.544, 12.165], [6.728, 2.154, 10.782], [2.5, 8.381, 8.267], [2.096, 2.129, 6.603], [8.59, 2.023, 6.404], [6.55, 5.67, 12.334], [5.71, 4.23, 5.63], [5.738, 3.947, 8.895], [9.7, 5.503, 12.145], [6.933, 3.519, 9.88], [3.108, 0.674, 15.796], [0.216, 4.231, 12.414], [1.685, 7.072, 7.732], [0.053, 6.23, 5.993], [9.991, 10.393, 6.12], [1.025, 9.971, 6.346], [8.089, 5.119, 12.368], [6.66, 10.376, 8.582], [6.28, 5.552, 6.418], [3.852, 8.416, 7.386], [5.303, 1.534, 5.329], [3.381, 3.003, 6.177], [5.571, 2.79, 7.756], [1.128, 8.597, 5.517], [1.19, 1.738, 12.715], [5.718, 0.02, 5.777], [2.946, 6.941, 5.426], [10.502, 6.06, 19.048], [8.622, 9.901, 19.189], [7.074, 9.799, 22.883], [7.306, 3.513, 19.682], [2.921, 9.939, 16.783], [7.072, 4.553, 22.884], [8.737, 3.23, 17.446], [8.825, 4.226, 24.695], [8.824, 9.478, 24.696], [5.322, 5.667, 23.178], [1.954, 8.202, 20.31], [1.574, 5.853, 21.123], [10.779, 1.853, 20.596], [10.573, 9.801, 22.879], [1.831, 1.784, 24.643], [8.823, 10.916, 23.17], [1.458, 4.694, 19.573], [3.518, 1.532, 20.458], [8.764, 4.783, 18.882], [10.576, 1.826, 22.688], [5.325, 1.784, 24.642], [3.57, 4.554, 22.885], [5.29, 8.846, 14.132], [10.153, 3.604, 19.881], [5.324, 10.914, 23.17], [5.024, 2.91, 20.348], [1.821, 4.224, 24.703], [8.78, 5.925, 17.088], [3.394, 5.352, 18.667], [7.073, 7.077, 22.693], [3.573, 8.33, 24.274], [8.799, 5.868, 20.967], [3.572, 3.078, 24.27], [5.494, 4.55, 19.358], [10.574, 3.08, 24.271], [5.47, 5.712, 21.005], [1.939, 9.38, 18.535], [1.819, 9.478, 24.697], [1.823, 5.665, 23.177], [10.547, 7.407, 20.55], [5.342, 3.579, 17.339], [3.576, 1.831, 22.682], [5.218, 0.594, 21.174], [3.905, 8.553, 20.849], [5.319, 4.224, 24.698], [7.114, 7.094, 20.593], [5.508, 7.224, 15.226], [10.576, 4.55, 22.884], [8.816, 1.788, 24.64], [2.023, 3.04, 20.586], [1.829, 7.037, 24.646], [1.822, 10.917, 23.169], [8.709, 8.476, 20.709], [3.578, 7.08, 22.69], [3.572, 9.805, 22.888], [10.573, 7.076, 22.693], [8.825, 7.036, 24.648], [1.982, 1.79, 16.268], [6.813, 1.742, 20.546], [7.071, 1.827, 22.684], [5.324, 9.474, 24.696], [7.074, 8.328, 24.275], [10.555, 9.194, 19.078], [1.748, 0.563, 21.133], [10.574, 8.333, 24.272], [6.962, 5.879, 18.919], [5.806, 8.518, 20.87], [7.071, 3.079, 24.268], [8.825, 5.666, 23.175], [5.323, 7.034, 24.652], [4.548, 1.5, 15.972], [3.491, 10.117, 19.602], [7.112, 7.523, 16.154], [8.461, 1.897, 16.794], [1.353, 3.599, 17.761], [4.314, 7.617, 18.939], [8.475, 7.39, 16.907], [6.927, 10.885, 19.193], [2.151, 7.418, 17.716], [8.868, 1.921, 15.318], [3.3, 2.095, 18.406], [8.163, 8.156, 18.203], [9.028, 0.7, 17.522], [6.38, 0.488, 13.742], [6.202, 6.173, 13.827], [8.932, 0.885, 20.806], [7.77, 8.846, 13.707], [5.652, 2.557, 16.28], [9.548, 8.106, 16.105], [1.045, 1.172, 18.572], [1.918, 2.206, 17.768], [6.086, 3.209, 14.968], [4.236, 6.564, 16.634], [6.47, 9.542, 13.375], [7.512, 2.213, 13.825], [6.853, 1.641, 16.775], [9.766, 8.415, 14.087], [3.495, 6.763, 17.98]]}, "run_times": ["melt and quench of 2 cells with the learned potential PET-MAD, 64 runs (170 atoms): 2,141 to 4,055 s each on 4 vCPUs (AMD EPYC, Intel Xeon).", "r²SCAN relaxation, 128 runs (170 atoms): 120 to 1,456 s each on 16 vCPUs (AMD EPYC, Intel Xeon).", "HSE06 single point, 4 runs (170 atoms): 403 to 1,291 s each on 16 vCPUs (AMD EPYC, Intel Xeon)."]}